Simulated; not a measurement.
{"formula": "Mo3IrB3", "space_group": "Cmcm", "property": "Mössbauer parameters", "of": {"nucleus": "193Ir"}, "method": {"name": "r²SCAN", "program": "dft", "known_error": "These runs use's own PAW data, which differ from the ground state's."}, "notes": ["Spin–orbit coupling is left out, which can move the gradients at and beside Ir. In our tests it moved some heavy elements' by next to nothing, and Bi's in Bi₂Se₃ by over half."], "values": {"sites": {"Ir": {"isomer_shift_mm_per_s": 0.71, "quadrupole_splitting_mm_per_s": -0.75, "Vzz_1e21_V_per_m2": -4.65, "asymmetry": 0.55, "Vzz_axis": "at 47° to its shortest bond (to B)"}}}, "structure": {"cell": {"a": 3.198, "b": 8.662, "c": 11.14}, "sites": [["Mo", "4c", 0, 0.0005, 0.25], ["Mo", "8f", 0, 0.2842, 0.6151], ["Ir", "4a", 0, 0, 0], ["B", "4c", 0, 0.2941, 0.25], ["B", "8f", 0, 0.4084, 0.1118]], "relaxed_in": "r²SCAN", "starting_structure": "a guess, made by putting other elements into another crystal's structure, and relaxing or resizing it with learned potentials"}, "ground_state": {"method": "r²SCAN", "program": "dft", "energy_above_hull_meV_per_atom": 49, "magnetic_order": "none"}, "notes_on_the_results": {"notes": ["The parameters are for atoms at rest. Velocities are for the γ ray of 73 keV. The splitting has the sign of eQVzz, for the ground level's tabulated quadrupole moment Q of +751 mb (Stone, IAEA, INDC(NDS)-0833, 2021).", "By Löwdin's projections in the DFT code, Ir's d orbitals hold 7.79 electrons, and dxy + dx²−y² − (dxz + dyz)/2 − dz² is +0.20, with z along the axis of Vzz. These counts move charge from anions to cations, so they compare only between sites with like neighbours, and to about 0.03 electron. A positive imbalance makes Vzz more positive, but uneven p orbitals, which aren't counted, often outweigh it.", "The isomer shift is against Ir metal, from the density at the nucleus by a straight line that is fitted to the measured shifts of 7 sites. So few sites make the known error itself unsure, and five of them are complex ions, which we calculated in salts of our own choice."]}, "run_times": {"this_property": ["r²SCAN single point with electric field gradients (14 atoms, 1,200 k-points): 52 s on 4 vCPUs (Intel Xeon).", "r²SCAN single point with electric field gradients on a coarser k-mesh as a check (14 atoms, 576 k-points): 25 s on 4 vCPUs (Intel Xeon).", "r²SCAN single point (14 atoms, 576 k-points): 11 s on 16 vCPUs (AMD EPYC).", "Together these used 8.1 vCPU-minutes."]}}